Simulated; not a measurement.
{"formula": "SrNb2O6", "space_group": "P2_1/c", "property": "elastic stiffness", "method": {"name": "r²SCAN, from the stresses under strains of about 1% with the atoms relaxed, at 0 K", "program": "dft", "known_error": "In our tests of r²SCAN on semiconductors and insulators without moments, the bulk modulus was typically 6% from the measured one (167 crystals), and the shear modulus 4%, mostly too high (57)."}, "notes": ["The constants are the independent ones, in Voigt's notation, with x along a and y in the plane of a and b.", "The first three moduli are a polycrystal's, as Hill's means of Reuss's and Voigt's bounds, and they give the sound speeds and the Debye temperature. The hydrostatic bulk modulus is a single crystal's, in the limit of zero pressure. The minimum conductivity is Cahill's estimate of what vibrations alone would carry in the same solid fully disordered, at high temperature, and isn't the crystal's.", "An elastically stable crystal can still have unstable vibrations.", "The remaining notes are on the crystal's structure and ground state.", "In a wide-gap oxide of Ti, V, Nb, Ta, Mo or W, the gap in r²SCAN is typically 0 to 15% below the measured edge of absorption, by our tests."], "values": {"bulk_modulus_GPa": 119, "shear_modulus_GPa": 62.3, "young_modulus_GPa": 159, "poisson_ratio": 0.28, "elastically_stable": true, "elastic_constants_GPa": {"C11": 160, "C12": 82.7, "C13": 80.0, "C22": 197, "C23": 97.4, "C33": 210, "C44": 72.8, "C55": 63.3, "C66": 81.0, "C15": 6.8, "C25": -6.5, "C35": -5.8, "C46": -5.4}, "density_g_per_cm3": 5.14, "hydrostatic_bulk_modulus_GPa": 118, "bulk_modulus_bounds_GPa": [118, 121], "shear_modulus_bounds_GPa": [60.7, 63.9], "universal_anisotropy_index": 0.28, "bulk_over_shear_modulus": 1.92, "young_moduli_along_x_y_z_GPa": [115, 135, 149], "linear_compressibilities_along_x_y_z_per_TPa": [3.94, 2.35, 2.18], "longitudinal_sound_speed_km_per_s": 6.28, "transverse_sound_speed_km_per_s": 3.48, "mean_sound_speed_km_per_s": 3.88, "debye_temperature_K": 488, "minimum_lattice_thermal_conductivity_W_per_m_K": 1.3}, "measured": ["Measured: density 5.11 g/cm³ (monoclinic, 298 K)."], "structure": {"cell": {"a": 7.717, "b": 5.601, "c": 11.046, "beta": 90.32}, "sites": [["Sr", "4e", 0.2499, 0.0352, 0.0391], ["Nb", "4e", 0.0122, 0.5258, 0.144], ["Nb", "4e", 0.4764, 0.0336, 0.3573], ["O", "4e", 0.0336, 0.7187, 0.9743], ["O", "4e", 0.0483, 0.6373, 0.712], ["O", "4e", 0.2486, 0.1408, 0.3711], ["O", "4e", 0.2508, 0.0328, 0.6462], ["O", "4e", 0.4491, 0.6421, 0.7129], ["O", "4e", 0.4668, 0.7195, 0.9743]], "relaxed_in": "r²SCAN", "starting_structure": "a measured one from the Crystallography Open Database"}, "ground_state": {"method": "r²SCAN", "program": "dft", "energy_above_hull_meV_per_atom": 0, "magnetic_order": "none"}, "run_times": {"this_property": ["r²SCAN relaxation in a fixed cell for the elastic constants, 9 runs (36 atoms, 48 k-points): from 39 s (1 step) to 3.6 min (9 steps) on 16 vCPUs (AMD EPYC), summing to 21 min."]}}